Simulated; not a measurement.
{"material": "Pd₂Si on GaSb(001)", "family": "semiconductors under one contact", "design": {"semiconductor": "GaSb", "face": "(001)", "contact": "Pd2Si"}, "name": "Pd₂Si on GaSb(001)", "semiconductor": "GaSb", "semiconductor_face": "(001)", "contact": "Pd2Si", "contact_structure": "Fe₂P type", "contact_space_group": "P-62m", "spin": "none, so any magnetic order is left out", "terminating_element": null, "segregated_element": null, "method": "Periodic cells of alternating semiconductor and contact, each with two interfaces and its own orientation of the contact, which takes the strain. The learned potential PET-MAD chose each cell's endings and arrangement. Our DFT code then relaxed all but the semiconductor's middle in r²SCAN (PAW, 480 eV). A barrier joins r²SCAN's Fermi level to the bulk's HSE06 band edges through the electrostatic potential in that middle, with spin–orbit coupling in the valence edge. It and the interface energy are means of the cell's two interfaces. The interface energy is against the bulk semiconductor and the strained contact, whose strain energy is the learned potential's, at the chemical potentials given, which are in the middle of any range that is left free, and against the pure element for any added atoms. That with no reservoir has each cell at the potentials that favour it least, of those that the two crystals allow. A relaxation has settled once its forces are under 0.12 eV/Å and the next step promises under 0.03 eV, or once they are under 0.35 eV/Å and two steps have gained under 0.03 eV.", "check_against_measurements": {"summary": "The calculated electron barriers were compared with 84 published values, for cleanly laid metals and a few silicides on 16 semiconductors, and their difference between two semiconductors under one contact was 0.42 eV off (root mean square), or 0.38 eV without two partly finished cases. Diamond, SiC, GaN and ZnO were then set aside, as their barriers had been 0.6 to 1.2 eV off in separate checks of changing the contact, and on the other eleven it was 0.30 eV off, against 0.58 eV for predicting none, with barriers that were 0.16 eV too low on average, and nearly 0.4 eV on ZnS, ZnTe and CdTe. The difference between two contacts on one III–V crystal was worse than predicting none, and so was that between two nitrides or other such compounds on Si or Ge. On Ge, counting a later comparison, six of the seven contacts that were calculated under 0.35 eV measure 0.49 to 0.60. The ordered alloys, InAs, GaSb, AlSb, AlP, BP, BAs, BeTe, CdSe, the polar faces of CdS, compound contacts on any of these but Si and Ge, hole barriers, interface energies and the effect of changing the face are unchecked.", "properties": {"electron barrier": {"bar": "missed, with an error in a change of 0.42 eV, against a bar of 0.40 and 1.50 for predicting no change, once two partly finished cases are counted", "least_change_taken_as_resolved": "0.45 eV"}}, "failed": {"a barrier's change between two contacts on one III–V crystal": "an error in a change of 0.22 eV, against a bar of 0.40 and 0.17 for predicting no change", "a barrier's change between two nitrides or other such compounds on Si or Ge": "an error in a change of 0.36 eV, against a bar of 0.40 and 0.26 for predicting no change"}}, "notes": ["every interface is clean and at 0 K; the search lets the outer 3 to 4 Å of each crystal mix, which for a reactive metal can take up most or all of the contact, as that may be only 11 Å thick", "the search is short and can miss the lowest arrangement, and the barriers have no image lowering or band bending", "the k-mesh is shifted to leave out the zone's centre, so states at a band's very edge aren't sampled; a negative barrier means that the Fermi level lies in the band, and its size is rough", "VASP supplied the band edges' small steps from the k-mesh to the true extrema, and the spin–orbit shift"], "electron_barrier_eV": 0.35, "hole_barrier_eV": 0.18, "hse06_band_gap_eV": 0.54, "interface_energy_J_per_m2": 0.58, "interface_energy_with_no_reservoir_J_per_m2": 1.14, "values_are": "means over the cells", "cells_without_a_result": 0, "barrier_standard_error_eV": 0.08, "barrier_standard_error_is": "from the 0.14 eV by which such a contact's cells usually scatter", "chemical_potentials_against_the_elements_eV": {"Ga": -0.23, "Sb": -0.23, "Pd": -0.52, "Si": -1.04}, "cells": [{"contact_face": "(10-10)", "contact_strains_percent": [2.7, -3.0], "area_angstrom2": 112.8, "formula": "Ga47Pd84Sb42Si35", "electron_barrier_eV": 0.3, "hole_barrier_eV": 0.24, "interface_energy_J_per_m2": 0.59, "rough_electron_barriers_at_the_semiconductors_upper_and_lower_faces_from_the_field_in_its_middle_eV": [0.39, 0.2], "k_mesh": [4, 2, 1], "largest_force_eV_per_angstrom": 0.051, "relaxation_settled": true, "thickest_mixed_layer_angstrom": 0.7, "contact_atoms": 119, "contact_atoms_over_3.6_angstrom_from_the_semiconductors": 75, "structure_from_the_learned_potential": {"lattice_angstrom": [[4.336, 8.672, 0.0], [-8.672, 8.672, 0.0], [-4.274, 3.679, 37.109]], "species": ["Pd", "Pd", "Pd", "Pd", "Pd", "Pd", "Pd", "Pd", "Pd", "Pd", "Si", "Si", "Si", "Si", "Pd", "Pd", "Pd", "Si", "Pd", "Pd", "Pd", "Pd", "Pd", "Pd", "Pd", "Ga", "Ga", "Ga", "Ga", "Pd", "Pd", "Ga", "Sb", "Sb", "Sb", "Sb", "Sb", "Sb", "Ga", "Ga", "Ga", "Ga", "Ga", "Ga", "Sb", "Sb", "Sb", "Sb", "Sb", "Sb", "Ga", "Ga", "Ga", "Ga", "Ga", "Ga", "Sb", "Sb", "Sb", "Sb", "Sb", "Sb", "Ga", "Ga", "Ga", "Ga", "Ga", "Ga", "Sb", "Sb", "Sb", "Sb", "Sb", "Sb", "Ga", "Ga", "Ga", "Ga", "Ga", "Ga", "Sb", "Sb", "Sb", "Sb", "Sb", "Sb", "Ga", "Ga", "Ga", "Ga", "Ga", "Ga", "Sb", "Sb", "Sb", "Sb", "Sb", "Sb", "Ga", "Ga", "Ga", "Ga", "Ga", "Ga", "Sb", "Sb", "Sb", "Sb", "Sb", "Sb", "Pd", "Ga", "Pd", "Pd", "Pd", "Ga", "Ga", "Ga", "Ga", "Ga", "Pd", "Pd", "Pd", "Si", "Pd", "Pd", "Pd", "Si", "Pd", "Si", "Si", "Pd", "Pd", "Pd", "Si", "Pd", "Pd", "Pd", "Pd", "Pd", "Pd", "Pd", "Pd", "Si", "Si", "Si", "Si", "Si", "Pd", "Pd", "Pd", "Pd", "Pd", "Pd", "Pd", "Pd", "Pd", "Pd", "Si", "Si", "Si", "Si", "Si", "Pd", "Pd", "Pd", "Pd", "Pd", "Pd", "Pd", "Pd", "Pd", "Pd", "Si", "Si", "Si", "Si", "Si", "Pd", "Pd", "Pd", "Pd", "Pd", "Pd", "Pd", "Pd", "Pd", "Pd", "Si", "Si", "Si", "Si", "Si", "Pd", "Pd", "Pd", "Pd", "Pd", "Pd", "Pd", "Pd", "Pd", "Pd", "Si", "Si", "Si", "Si", "Si"], "cartesian_positions_angstrom": [[1.346, 9.495, -15.087], [-3.839, 4.411, -15.031], [2.247, 5.997, -14.988], [-4.665, 7.88, -14.963], [-5.56, 11.331, -14.935], [-0.794, 10.816, -14.027], [0.099, 7.225, -13.92], [-1.566, 14.37, -13.775], [-6.832, 9.103, -13.682], [1.035, 3.86, -13.589], [-2.797, 2.777, -13.586], [-4.301, 9.82, -13.502], [2.508, 8.013, -13.541], [-3.516, 6.298, -13.435], [-0.758, 1.551, -13.418], [-4.159, 15.399, -13.409], [-1.557, 4.929, -13.346], [-5.287, 13.238, -13.336], [-3.19, 11.998, -13.33], [-2.276, 8.505, -13.337], [0.908, 9.451, -12.245], [-4.064, 4.168, -12.106], [-4.638, 7.9, -12.028], [-5.534, 11.082, -11.897], [1.868, 6.389, -11.821], [-1.559, 10.718, -11.669], [0.72, 2.255, -11.557], [-0.683, 6.61, -11.618], [-2.439, 15.314, -11.553], [-4.299, 13.63, -11.144], [-4.358, 17.092, -11.119], [-1.777, 2.096, -10.94], [-2.216, 8.511, -10.23], [-6.233, 9.014, -10.112], [-2.134, 4.555, -10.064], [1.951, 4.337, -10.082], [-1.937, 12.936, -10.119], [1.856, 8.312, -9.926], [-4.347, 17.287, -8.564], [-4.345, 13.012, -8.583], [-4.207, 8.678, -8.393], [-4.239, 4.395, -8.392], [-0.248, 8.659, -8.368], [-0.09, 4.331, -8.345], [-0.011, 2.098, -6.947], [-0.023, 6.505, -6.852], [0.0, 10.859, -6.908], [-4.333, 6.533, -6.872], [-4.312, 10.894, -6.944], [-4.322, 15.151, -6.963], [-2.168, 15.176, -5.366], [-6.504, 10.84, -5.366], [2.168, 6.504, -5.366], [2.168, 10.84, -5.366], [-2.168, 6.504, -5.366], [-2.168, 10.84, -5.366], [-6.504, 8.672, -3.833], [-6.504, 13.008, -3.833], [2.168, 8.672, -3.833], [-2.168, 4.336, -3.833], [-2.168, 8.672, -3.833], [-2.168, 13.008, -3.833], [0.0, 13.008, -2.3], [-4.336, 8.672, -2.3], [-4.336, 13.008, -2.3], [4.336, 8.672, -2.3], [0.0, 4.336, -2.3], [0.0, 8.672, -2.3], [-4.336, 6.504, -0.766], [-4.336, 10.84, -0.766], [-4.336, 15.176, -0.766], [0.0, 2.168, -0.766], [0.0, 6.504, -0.766], [0.0, 10.84, -0.766], [2.168, 10.84, 0.766], [-2.168, 6.504, 0.766], [-2.168, 10.84, 0.766], [-2.168, 15.176, 0.766], [-6.504, 10.84, 0.766], [2.168, 6.504, 0.766], [-2.168, 4.336, 2.3], [-2.168, 8.672, 2.3], [-2.168, 13.008, 2.3], [-6.504, 8.672, 2.3], [-6.504, 13.008, 2.3], [2.168, 8.672, 2.3], [4.336, 8.672, 3.833], [0.0, 4.336, 3.833], [0.0, 8.672, 3.833], [0.0, 13.008, 3.833], [-4.336, 8.672, 3.833], [-4.336, 13.008, 3.833], [0.0, 2.168, 5.366], [0.0, 6.504, 5.366], [0.0, 10.84, 5.366], [-4.336, 6.504, 5.366], [-4.336, 10.84, 5.366], [-4.336, 15.176, 5.366], [-2.151, 15.275, 6.994], [-6.488, 10.889, 6.896], [2.169, 6.444, 6.905], [2.164, 10.845, 6.83], [-2.179, 6.456, 6.9], [-2.162, 10.828, 6.924], [2.273, 8.683, 8.365], [-2.172, 8.635, 8.461], [1.811, 4.302, 8.473], [-1.962, 13.026, 8.463], [-2.238, 4.26, 8.498], [-6.626, 8.82, 8.594], [-0.082, 0.901, 10.067], [0.275, 8.661, 10.127], [-0.009, 12.278, 10.156], [-5.776, 6.854, 10.235], [-0.191, 3.857, 10.174], [-4.363, 9.058, 10.299], [-5.108, 12.611, 10.381], [-3.484, 5.94, 10.572], [-2.106, 2.276, 10.724], [3.266, 7.475, 10.82], [-1.118, 6.56, 10.828], [-1.95, 9.729, 10.892], [-2.843, 13.193, 10.886], [-7.836, 9.988, 12.258], [1.21, 7.135, 12.244], [0.373, 10.371, 12.292], [-6.725, 12.066, 12.194], [0.136, 4.948, 12.251], [-5.84, 8.69, 12.361], [-1.61, 11.709, 12.26], [-2.62, 15.15, 12.379], [-4.146, 10.956, 12.202], [-2.284, 4.244, 12.326], [-4.913, 5.244, 12.479], [-0.917, 8.252, 12.546], [-4.968, 14.374, 12.453], [-3.274, 7.582, 12.66], [2.896, 9.37, 12.691], [-0.306, 2.998, 13.81], [-3.788, 16.641, 13.815], [-2.949, 13.068, 13.81], [-2.096, 9.881, 13.846], [-1.112, 6.245, 13.901], [2.625, 7.356, 14.225], [1.779, 10.98, 14.24], [-3.411, 5.625, 14.301], [-4.387, 9.219, 14.212], [-5.222, 12.363, 14.13], [-6.659, 10.31, 14.564], [1.43, 5.191, 14.438], [0.375, 8.643, 14.611], [-0.433, 12.055, 14.556], [-5.751, 6.805, 14.648], [3.47, 9.517, 15.732], [-1.762, 4.297, 15.824], [-2.672, 7.728, 15.732], [-3.554, 11.173, 15.802], [-4.376, 14.625, 15.722], [-7.357, 8.175, 16.083], [0.444, 3.057, 16.089], [-0.382, 6.516, 16.141], [-1.272, 10.007, 16.109], [-2.15, 13.372, 16.066], [-5.132, 8.892, 16.484], [-5.99, 12.345, 16.466], [1.862, 7.18, 16.485], [0.993, 10.669, 16.509], [-4.246, 5.39, 16.539], [-4.449, 16.512, 17.944], [-0.96, 2.66, 17.991], [-1.839, 6.139, 18.002], [-2.71, 9.532, 17.97], [-3.585, 13.026, 17.952], [-4.754, 10.836, 17.989], [-5.607, 14.326, 17.951], [2.216, 9.158, 17.966], [-2.996, 3.931, 18.039], [-3.896, 7.377, 17.968], [-7.137, 10.157, 18.018], [0.68, 4.986, 17.97], [-0.173, 8.46, 17.948], [-1.062, 11.874, 18.034], [-6.272, 6.682, 18.003], [-5.102, 8.873, 19.48], [-5.966, 12.372, 19.443], [1.84, 7.196, 19.45], [0.984, 10.632, 19.506], [-4.228, 5.424, 19.512], [-7.348, 8.218, 19.827], [0.471, 3.044, 19.878], [-0.405, 6.543, 19.892], [-1.261, 9.903, 19.865], [-2.134, 13.392, 19.812], [-3.485, 11.155, 20.158], [-4.352, 14.698, 20.144], [3.465, 9.518, 20.174], [-1.746, 4.302, 20.218], [-2.661, 7.709, 20.207], [-6.527, 10.343, 21.432], [1.257, 5.168, 21.393], [0.429, 8.611, 21.455], [-0.443, 12.068, 21.452], [-5.689, 6.854, 21.432], [-4.351, 8.948, 21.779], [-5.237, 12.501, 21.696], [2.568, 7.486, 21.714], [1.742, 10.905, 21.78], [-3.458, 5.657, 21.805]]}, "structure_relaxed_in_r2scan": {"lattice_angstrom": [[4.336, 8.672, 0.0], [-8.672, 8.672, 0.0], [-4.268, 3.703, 37.091]], "species": ["Pd", "Pd", "Pd", "Pd", "Pd", "Pd", "Pd", "Pd", "Pd", "Pd", "Si", "Si", "Si", "Si", "Pd", "Pd", "Pd", "Si", "Pd", "Pd", "Pd", "Pd", "Pd", "Pd", "Pd", "Ga", "Ga", "Ga", "Ga", "Pd", "Pd", "Ga", "Sb", "Sb", "Sb", "Sb", "Sb", "Sb", "Ga", "Ga", "Ga", "Ga", "Ga", "Ga", "Sb", "Sb", "Sb", "Sb", "Sb", "Sb", "Ga", "Ga", "Ga", "Ga", "Ga", "Ga", "Sb", "Sb", "Sb", "Sb", "Sb", "Sb", "Ga", "Ga", "Ga", "Ga", "Ga", "Ga", "Sb", "Sb", "Sb", "Sb", "Sb", "Sb", "Ga", "Ga", "Ga", "Ga", "Ga", "Ga", "Sb", "Sb", "Sb", "Sb", "Sb", "Sb", "Ga", "Ga", "Ga", "Ga", "Ga", "Ga", "Sb", "Sb", "Sb", "Sb", "Sb", "Sb", "Ga", "Ga", "Ga", "Ga", "Ga", "Ga", "Sb", "Sb", "Sb", "Sb", "Sb", "Sb", "Pd", "Ga", "Pd", "Pd", "Pd", "Ga", "Ga", "Ga", "Ga", "Ga", "Pd", "Pd", "Pd", "Si", "Pd", "Pd", "Pd", "Si", "Pd", "Si", "Si", "Pd", "Pd", "Pd", "Si", "Pd", "Pd", "Pd", "Pd", "Pd", "Pd", "Pd", "Pd", "Si", "Si", "Si", "Si", "Si", "Pd", "Pd", "Pd", "Pd", "Pd", "Pd", "Pd", "Pd", "Pd", "Pd", "Si", "Si", "Si", "Si", "Si", "Pd", "Pd", "Pd", "Pd", "Pd", "Pd", "Pd", "Pd", "Pd", "Pd", "Si", "Si", "Si", "Si", "Si", "Pd", "Pd", "Pd", "Pd", "Pd", "Pd", "Pd", "Pd", "Pd", "Pd", "Si", "Si", "Si", "Si", "Si", "Pd", "Pd", "Pd", "Pd", "Pd", "Pd", "Pd", "Pd", "Pd", "Pd", "Si", "Si", "Si", "Si", "Si"], "cartesian_positions_angstrom": [[1.363, 9.482, -15.072], [-3.838, 4.402, -15.028], [2.249, 6.0, -14.952], [-4.674, 7.848, -14.947], [-5.575, 11.311, -14.939], [-0.802, 10.811, -14.052], [0.084, 7.231, -13.911], [-1.582, 14.345, -13.749], [-6.828, 9.086, -13.708], [1.022, 3.853, -13.653], [-2.797, 2.758, -13.602], [-4.317, 9.804, -13.514], [2.51, 8.002, -13.524], [-3.531, 6.288, -13.456], [-0.753, 1.532, -13.394], [-4.163, 15.398, -13.36], [-1.552, 4.938, -13.322], [-5.292, 13.222, -13.319], [-3.207, 11.964, -13.333], [-2.289, 8.497, -13.304], [0.89, 9.448, -12.236], [-4.034, 4.195, -12.118], [-4.644, 7.887, -11.994], [-5.546, 11.041, -11.893], [1.894, 6.398, -11.801], [-1.533, 10.692, -11.664], [0.707, 2.329, -11.572], [-0.644, 6.604, -11.589], [-2.487, 15.346, -11.508], [-4.252, 13.561, -11.115], [-4.346, 17.23, -11.122], [-1.813, 2.11, -10.941], [-2.235, 8.504, -10.234], [-6.207, 9.013, -10.094], [-2.157, 4.567, -10.074], [1.951, 4.33, -10.091], [-1.847, 12.934, -10.192], [1.852, 8.322, -9.922], [-4.352, 17.289, -8.579], [-4.366, 13.014, -8.612], [-4.21, 8.689, -8.367], [-4.252, 4.399, -8.368], [-0.246, 8.656, -8.368], [-0.081, 4.322, -8.353], [-0.016, 2.087, -6.945], [-0.026, 6.499, -6.856], [0.001, 10.853, -6.9], [-4.334, 6.54, -6.852], [-4.303, 10.916, -6.938], [-4.322, 15.149, -6.974], [-2.168, 15.176, -5.366], [-6.504, 10.84, -5.366], [2.168, 6.504, -5.366], [2.168, 10.84, -5.366], [-2.168, 6.504, -5.366], [-2.168, 10.84, -5.366], [-6.504, 8.672, -3.833], [-6.504, 13.008, -3.833], [2.168, 8.672, -3.833], [-2.168, 4.336, -3.833], [-2.168, 8.672, -3.833], [-2.168, 13.008, -3.833], [0.0, 13.008, -2.3], [-4.336, 8.672, -2.3], [-4.336, 13.008, -2.3], [4.336, 8.672, -2.3], [0.0, 4.336, -2.3], [0.0, 8.672, -2.3], [-4.336, 6.504, -0.766], [-4.336, 10.84, -0.766], [-4.336, 15.176, -0.766], [0.0, 2.168, -0.766], [0.0, 6.504, -0.766], [0.0, 10.84, -0.766], [2.168, 10.84, 0.766], [-2.168, 6.504, 0.766], [-2.168, 10.84, 0.766], [-2.168, 15.176, 0.766], [-6.504, 10.84, 0.766], [2.168, 6.504, 0.766], [-2.168, 4.336, 2.3], [-2.168, 8.672, 2.3], [-2.168, 13.008, 2.3], [-6.504, 8.672, 2.3], [-6.504, 13.008, 2.3], [2.168, 8.672, 2.3], [4.336, 8.672, 3.833], [0.0, 4.336, 3.833], [0.0, 8.672, 3.833], [0.0, 13.008, 3.833], [-4.336, 8.672, 3.833], [-4.336, 13.008, 3.833], [0.0, 2.168, 5.366], [0.0, 6.504, 5.366], [0.0, 10.84, 5.366], [-4.336, 6.504, 5.366], [-4.336, 10.84, 5.366], [-4.336, 15.176, 5.366], [-2.148, 15.243, 6.969], [-6.483, 10.867, 6.912], [2.159, 6.419, 6.913], [2.171, 10.828, 6.828], [-2.18, 6.422, 6.929], [-2.158, 10.82, 6.916], [2.245, 8.659, 8.361], [-2.177, 8.638, 8.448], [1.812, 4.274, 8.482], [-2.003, 13.005, 8.43], [-2.241, 4.21, 8.502], [-6.642, 8.742, 8.575], [-0.084, 0.862, 10.061], [0.284, 8.66, 10.149], [-0.026, 12.312, 10.134], [-5.734, 6.907, 10.28], [-0.195, 3.867, 10.202], [-4.335, 9.095, 10.284], [-5.091, 12.649, 10.368], [-3.466, 5.955, 10.57], [-2.12, 2.278, 10.704], [3.221, 7.452, 10.8], [-1.11, 6.571, 10.844], [-1.946, 9.679, 10.902], [-2.824, 13.22, 10.867], [-7.85, 10.05, 12.256], [1.218, 7.133, 12.262], [0.368, 10.425, 12.286], [-6.71, 12.108, 12.209], [0.13, 4.966, 12.272], [-5.842, 8.74, 12.339], [-1.634, 11.705, 12.235], [-2.601, 15.152, 12.387], [-4.131, 10.987, 12.177], [-2.278, 4.25, 12.351], [-4.903, 5.226, 12.463], [-0.9, 8.256, 12.558], [-4.952, 14.391, 12.455], [-3.274, 7.58, 12.699], [2.896, 9.397, 12.683], [-0.305, 3.03, 13.821], [-3.782, 16.678, 13.786], [-2.951, 13.082, 13.805], [-2.103, 9.883, 13.832], [-1.11, 6.252, 13.925], [2.632, 7.39, 14.236], [1.762, 10.981, 14.247], [-3.424, 5.633, 14.298], [-4.39, 9.227, 14.207], [-5.214, 12.38, 14.147], [-6.641, 10.341, 14.541], [1.473, 5.223, 14.422], [0.376, 8.66, 14.586], [-0.452, 12.06, 14.563], [-5.771, 6.802, 14.622], [3.487, 9.545, 15.727], [-1.783, 4.294, 15.81], [-2.673, 7.733, 15.744], [-3.543, 11.18, 15.794], [-4.371, 14.656, 15.712], [-7.359, 8.187, 16.074], [0.442, 3.101, 16.094], [-0.387, 6.548, 16.162], [-1.278, 10.003, 16.11], [-2.152, 13.389, 16.072], [-5.142, 8.894, 16.47], [-5.988, 12.358, 16.459], [1.86, 7.202, 16.485], [0.982, 10.66, 16.509], [-4.25, 5.404, 16.532], [-4.454, 16.515, 17.937], [-0.971, 2.672, 17.981], [-1.851, 6.129, 18.001], [-2.72, 9.54, 17.971], [-3.596, 13.025, 17.946], [-4.757, 10.834, 17.984], [-5.607, 14.334, 17.947], [2.221, 9.165, 17.96], [-3.011, 3.93, 18.036], [-3.899, 7.384, 17.965], [-7.139, 10.17, 18.016], [0.688, 5.008, 17.964], [-0.174, 8.467, 17.946], [-1.057, 11.889, 18.03], [-6.271, 6.695, 17.988], [-5.116, 8.875, 19.473], [-5.968, 12.379, 19.434], [1.843, 7.205, 19.452], [0.979, 10.626, 19.497], [-4.242, 5.427, 19.506], [-7.35, 8.23, 19.812], [0.466, 3.068, 19.859], [-0.407, 6.559, 19.872], [-1.27, 9.924, 19.859], [-2.14, 13.388, 19.794], [-3.492, 11.153, 20.161], [-4.325, 14.707, 20.139], [3.49, 9.54, 20.156], [-1.746, 4.303, 20.211], [-2.658, 7.724, 20.2], [-6.525, 10.361, 21.446], [1.234, 5.158, 21.376], [0.413, 8.616, 21.463], [-0.424, 12.062, 21.457], [-5.657, 6.885, 21.457], [-4.349, 8.995, 21.749], [-5.235, 12.52, 21.678], [2.555, 7.513, 21.705], [1.731, 10.876, 21.776], [-3.468, 5.646, 21.786]]}}, {"contact_face": "(10-10)", "contact_strains_percent": [5.9, -2.1], "area_angstrom2": 94.0, "formula": "Ga39Pd74Sb35Si32", "electron_barrier_eV": 0.35, "hole_barrier_eV": 0.19, "interface_energy_J_per_m2": 0.53, "k_mesh": [4, 4, 1], "largest_force_eV_per_angstrom": 0.086, "relaxation_settled": true, "thickest_mixed_layer_angstrom": 0.5, "contact_atoms": 106, "contact_atoms_over_3.6_angstrom_from_the_semiconductors": 74, "structure_from_the_learned_potential": {"lattice_angstrom": [[4.336, 8.672, 0.0], [-8.672, 4.336, 0.0], [-4.472, -2.231, 38.413]], "species": ["Si", "Si", "Si", "Si", "Pd", "Pd", "Pd", "Pd", "Pd", "Pd", "Si", "Pd", "Pd", "Pd", "Si", "Si", "Pd", "Pd", "Pd", "Si", "Pd", "Pd", "Pd", "Pd", "Ga", "Ga", "Ga", "Ga", "Pd", "Pd", "Ga", "Sb", "Sb", "Sb", "Sb", "Sb", "Ga", "Ga", "Ga", "Ga", "Ga", "Sb", "Sb", "Sb", "Sb", "Sb", "Ga", "Ga", "Ga", "Ga", "Ga", "Sb", "Sb", "Sb", "Sb", "Sb", "Ga", "Ga", "Ga", "Ga", "Ga", "Sb", "Sb", "Sb", "Sb", "Sb", "Ga", "Ga", "Ga", "Ga", "Ga", "Sb", "Sb", "Sb", "Sb", "Sb", "Ga", "Ga", "Ga", "Ga", "Ga", "Sb", "Sb", "Sb", "Sb", "Sb", "Ga", "Ga", "Ga", "Ga", "Ga", "Sb", "Sb", "Sb", "Sb", "Sb", "Ga", "Ga", "Ga", "Ga", "Pd", "Pd", "Pd", "Pd", "Pd", "Pd", "Pd", "Pd", "Si", "Si", "Si", "Si", "Pd", "Pd", "Pd", "Pd", "Si", "Si", "Si", "Si", "Pd", "Pd", "Pd", "Pd", "Pd", "Pd", "Pd", "Pd", "Pd", "Pd", "Pd", "Pd", "Si", "Si", "Si", "Si", "Pd", "Pd", "Pd", "Pd", "Pd", "Pd", "Pd", "Pd", "Si", "Si", "Si", "Si", "Pd", "Pd", "Pd", "Pd", "Pd", "Pd", "Pd", "Pd", "Si", "Si", "Si", "Si", "Pd", "Pd", "Pd", "Pd", "Pd", "Pd", "Pd", "Pd", "Si", "Si", "Si", "Si", "Pd", "Pd", "Pd", "Pd", "Pd", "Pd", "Pd", "Pd"], "cartesian_positions_angstrom": [[-3.598, 7.372, -15.677], [-6.825, 6.253, -15.634], [-0.235, 8.47, -15.604], [-1.388, 0.866, -15.558], [-4.146, 9.789, -15.274], [0.868, 4.244, -15.267], [-1.989, 3.294, -15.196], [-1.299, 10.77, -15.133], [-5.471, 7.534, -14.014], [-2.104, 8.362, -13.948], [2.495, 5.524, -13.98], [-3.244, 5.711, -13.974], [1.07, 9.81, -13.909], [0.134, 1.916, -13.787], [-0.94, 5.004, -13.76], [-3.15, 11.426, -13.678], [-6.115, 4.754, -13.828], [0.489, 6.953, -13.782], [3.271, 7.885, -13.706], [-4.096, 3.432, -13.732], [0.92, 4.404, -12.412], [-2.065, 3.436, -12.373], [-4.309, 9.781, -12.389], [-1.407, 10.9, -12.144], [-0.183, 8.62, -12.087], [-3.797, 7.295, -12.061], [-1.421, 1.094, -12.008], [-6.752, 6.324, -11.831], [-1.484, 6.411, -11.719], [-4.418, 4.906, -11.539], [2.112, 6.583, -11.547], [-6.586, 4.048, -10.198], [-2.174, 8.851, -10.175], [-6.492, 8.537, -10.012], [-2.106, 4.446, -9.982], [2.097, 8.578, -9.807], [-4.416, 4.391, -8.598], [-4.313, 8.662, -8.456], [0.048, 4.349, -8.421], [-4.308, 12.962, -8.419], [-0.143, 8.739, -8.355], [-0.005, 10.933, -6.92], [-4.339, 6.494, -6.934], [-4.327, 10.81, -6.89], [0.012, 2.156, -6.913], [-0.01, 6.519, -6.897], [2.168, 6.504, -5.366], [-2.168, 2.168, -5.366], [-2.168, 6.504, -5.366], [-2.168, 10.84, -5.366], [-6.504, 6.504, -5.366], [2.168, 8.672, -3.833], [-2.168, 4.336, -3.833], [-2.168, 8.672, -3.833], [-6.504, 4.336, -3.833], [-6.504, 8.672, -3.833], [-4.336, 8.672, -2.3], [0.0, 0.0, -2.3], [0.0, 4.336, -2.3], [0.0, 8.672, -2.3], [-4.336, 4.336, -2.3], [-4.336, 10.84, -0.766], [0.0, 2.168, -0.766], [0.0, 6.504, -0.766], [0.0, 10.84, -0.766], [-4.336, 6.504, -0.766], [-2.168, 6.504, 0.766], [-2.168, 10.84, 0.766], [-6.504, 6.504, 0.766], [2.168, 6.504, 0.766], [-2.168, 2.168, 0.766], [-2.168, 8.672, 2.3], [-6.504, 4.336, 2.3], [-6.504, 8.672, 2.3], [2.168, 8.672, 2.3], [-2.168, 4.336, 2.3], [0.0, 4.336, 3.833], [0.0, 8.672, 3.833], [-4.336, 4.336, 3.833], [-4.336, 8.672, 3.833], [0.0, 0.0, 3.833], [0.0, 6.504, 5.366], [0.0, 10.84, 5.366], [-4.336, 6.504, 5.366], [-4.336, 10.84, 5.366], [0.0, 2.168, 5.366], [-6.477, 6.494, 6.939], [2.148, 6.468, 6.883], [-2.163, 2.214, 6.876], [-2.187, 6.546, 6.937], [-2.161, 10.814, 6.906], [1.915, 8.708, 8.346], [-6.481, 8.68, 8.514], [-2.016, 8.7, 8.538], [-2.299, 4.351, 8.517], [-6.267, 4.287, 8.565], [-4.351, 12.294, 9.319], [-4.382, 9.694, 9.932], [-4.122, 2.832, 9.965], [-0.077, 4.191, 9.968], [0.04, 8.849, 10.254], [-6.756, 6.435, 10.422], [-3.424, 7.456, 10.522], [-1.261, 1.115, 10.632], [-2.462, 4.878, 11.412], [-5.872, 3.858, 11.504], [0.711, 6.101, 11.555], [-4.727, 11.471, 11.649], [-1.385, 7.262, 11.763], [-4.802, 6.081, 11.828], [1.699, 8.324, 11.941], [-8.002, 5.122, 11.963], [-2.212, 9.661, 12.044], [-5.607, 8.575, 12.075], [-0.075, 3.191, 12.199], [-3.471, 2.083, 12.22], [-4.188, 9.939, 13.519], [-2.049, 3.482, 13.576], [-1.041, 11.101, 13.618], [1.221, 4.624, 13.634], [-3.35, 7.413, 13.532], [-1.227, 0.93, 13.694], [-4.234, 4.648, 13.678], [-6.558, 6.328, 13.724], [-1.022, 5.737, 13.71], [-0.142, 8.459, 13.728], [-3.178, 12.268, 13.777], [2.26, 6.829, 13.788], [-5.494, 8.577, 15.062], [-0.117, 3.142, 15.081], [-2.345, 9.638, 15.064], [-3.432, 2.055, 15.093], [-4.64, 6.265, 15.458], [-8.051, 5.161, 15.508], [-1.652, 7.266, 15.466], [1.729, 8.421, 15.502], [0.824, 5.674, 15.943], [-2.435, 4.597, 15.826], [-4.598, 11.135, 15.898], [-5.688, 3.549, 15.932], [-6.708, 6.786, 16.889], [-1.395, 1.487, 16.984], [-3.565, 8.034, 17.023], [-0.321, 8.902, 16.888], [-5.823, 9.473, 17.308], [-0.477, 4.006, 17.316], [-2.621, 10.554, 17.311], [-3.656, 2.97, 17.316], [2.063, 7.52, 17.689], [-1.335, 6.353, 17.683], [-7.782, 4.244, 17.699], [-4.357, 5.357, 17.683], [0.932, 5.276, 19.053], [-2.234, 4.052, 19.179], [-4.44, 10.609, 19.133], [-5.532, 3.142, 19.078], [0.089, 7.758, 19.103], [-3.179, 6.897, 19.187], [3.323, 8.979, 19.163], [-6.336, 5.619, 19.109], [-5.42, 7.947, 19.159], [0.163, 2.519, 19.141], [-2.04, 9.086, 19.158], [1.071, 10.064, 19.12], [2.054, 7.448, 20.584], [-1.292, 6.374, 20.603], [-7.763, 4.195, 20.574], [-4.372, 5.338, 20.576], [-6.043, 9.376, 20.996], [-0.287, 4.094, 20.929], [-2.439, 10.598, 20.981], [-3.818, 2.904, 20.928], [-0.27, 8.9, 21.304], [-3.558, 7.986, 21.419], [-1.404, 1.44, 21.351], [-6.707, 6.744, 21.32], [0.692, 5.94, 22.547], [-2.353, 4.408, 22.28], [-4.538, 10.837, 22.222], [-5.726, 3.814, 22.476]]}, "structure_relaxed_in_r2scan": {"lattice_angstrom": [[4.336, 8.672, 0.0], [-8.672, 4.336, 0.0], [-4.453, -2.219, 38.375]], "species": ["Si", "Si", "Si", "Si", "Pd", "Pd", "Pd", "Pd", "Pd", "Pd", "Si", "Pd", "Pd", "Pd", "Si", "Si", "Pd", "Pd", "Pd", "Si", "Pd", "Pd", "Pd", "Pd", "Ga", "Ga", "Ga", "Ga", "Pd", "Pd", "Ga", "Sb", "Sb", "Sb", "Sb", "Sb", "Ga", "Ga", "Ga", "Ga", "Ga", "Sb", "Sb", "Sb", "Sb", "Sb", "Ga", "Ga", "Ga", "Ga", "Ga", "Sb", "Sb", "Sb", "Sb", "Sb", "Ga", "Ga", "Ga", "Ga", "Ga", "Sb", "Sb", "Sb", "Sb", "Sb", "Ga", "Ga", "Ga", "Ga", "Ga", "Sb", "Sb", "Sb", "Sb", "Sb", "Ga", "Ga", "Ga", "Ga", "Ga", "Sb", "Sb", "Sb", "Sb", "Sb", "Ga", "Ga", "Ga", "Ga", "Ga", "Sb", "Sb", "Sb", "Sb", "Sb", "Ga", "Ga", "Ga", "Ga", "Pd", "Pd", "Pd", "Pd", "Pd", "Pd", "Pd", "Pd", "Si", "Si", "Si", "Si", "Pd", "Pd", "Pd", "Pd", "Si", "Si", "Si", "Si", "Pd", "Pd", "Pd", "Pd", "Pd", "Pd", "Pd", "Pd", "Pd", "Pd", "Pd", "Pd", "Si", "Si", "Si", "Si", "Pd", "Pd", "Pd", "Pd", "Pd", "Pd", "Pd", "Pd", "Si", "Si", "Si", "Si", "Pd", "Pd", "Pd", "Pd", "Pd", "Pd", "Pd", "Pd", "Si", "Si", "Si", "Si", "Pd", "Pd", "Pd", "Pd", "Pd", "Pd", "Pd", "Pd", "Si", "Si", "Si", "Si", "Pd", "Pd", "Pd", "Pd", "Pd", "Pd", "Pd", "Pd"], "cartesian_positions_angstrom": [[-3.596, 7.36, -15.656], [-6.921, 6.226, -15.588], [-0.273, 8.442, -15.583], [-1.338, 0.885, -15.543], [-4.188, 9.756, -15.287], [0.86, 4.251, -15.242], [-2.016, 3.302, -15.189], [-1.318, 10.772, -15.114], [-5.498, 7.509, -14.027], [-2.141, 8.389, -13.94], [2.48, 5.535, -13.974], [-3.242, 5.7, -13.959], [1.069, 9.808, -13.948], [0.096, 1.974, -13.716], [-0.934, 4.956, -13.743], [-3.174, 11.334, -13.663], [-6.166, 4.712, -13.818], [0.455, 6.93, -13.78], [3.258, 7.88, -13.687], [-4.12, 3.43, -13.753], [0.945, 4.426, -12.375], [-2.129, 3.463, -12.349], [-4.386, 9.765, -12.336], [-1.461, 10.877, -12.072], [-0.131, 8.641, -12.102], [-3.83, 7.29, -12.088], [-1.495, 1.127, -11.984], [-6.784, 6.315, -11.818], [-1.506, 6.429, -11.714], [-4.477, 4.919, -11.565], [2.067, 6.552, -11.521], [-6.569, 4.044, -10.175], [-2.096, 8.77, -10.181], [-6.498, 8.459, -9.972], [-2.098, 4.457, -9.963], [2.146, 8.534, -9.801], [-4.398, 4.412, -8.592], [-4.267, 8.674, -8.499], [0.059, 4.381, -8.401], [-4.286, 12.965, -8.394], [-0.089, 8.749, -8.363], [-0.001, 10.95, -6.92], [-4.334, 6.507, -6.939], [-4.32, 10.803, -6.893], [0.007, 2.17, -6.907], [-0.007, 6.541, -6.877], [2.168, 6.504, -5.366], [-2.168, 2.168, -5.366], [-2.168, 6.504, -5.366], [-2.168, 10.84, -5.366], [-6.504, 6.504, -5.366], [2.168, 8.672, -3.833], [-2.168, 4.336, -3.833], [-2.168, 8.672, -3.833], [-6.504, 4.336, -3.833], [-6.504, 8.672, -3.833], [-4.336, 8.672, -2.3], [0.0, 0.0, -2.3], [0.0, 4.336, -2.3], [0.0, 8.672, -2.3], [-4.336, 4.336, -2.3], [-4.336, 10.84, -0.766], [0.0, 2.168, -0.766], [0.0, 6.504, -0.766], [0.0, 10.84, -0.766], [-4.336, 6.504, -0.766], [-2.168, 6.504, 0.766], [-2.168, 10.84, 0.766], [-6.504, 6.504, 0.766], [2.168, 6.504, 0.766], [-2.168, 2.168, 0.766], [-2.168, 8.672, 2.3], [-6.504, 4.336, 2.3], [-6.504, 8.672, 2.3], [2.168, 8.672, 2.3], [-2.168, 4.336, 2.3], [0.0, 4.336, 3.833], [0.0, 8.672, 3.833], [-4.336, 4.336, 3.833], [-4.336, 8.672, 3.833], [0.0, 0.0, 3.833], [0.0, 6.504, 5.366], [0.0, 10.84, 5.366], [-4.336, 6.504, 5.366], [-4.336, 10.84, 5.366], [0.0, 2.168, 5.366], [-6.476, 6.513, 6.953], [2.149, 6.487, 6.887], [-2.168, 2.238, 6.869], [-2.182, 6.545, 6.929], [-2.156, 10.805, 6.92], [1.928, 8.733, 8.337], [-6.504, 8.706, 8.534], [-2.035, 8.682, 8.521], [-2.325, 4.365, 8.521], [-6.27, 4.303, 8.564], [-4.325, 12.3, 9.363], [-4.396, 9.704, 9.993], [-4.153, 2.8, 9.935], [-0.119, 4.195, 9.945], [0.027, 8.847, 10.219], [-6.689, 6.468, 10.406], [-3.423, 7.481, 10.526], [-1.316, 1.08, 10.626], [-2.461, 4.954, 11.444], [-5.878, 3.902, 11.424], [0.679, 6.088, 11.5], [-4.768, 11.502, 11.691], [-1.368, 7.301, 11.78], [-4.798, 6.099, 11.864], [1.628, 8.302, 11.951], [-7.989, 5.143, 11.934], [-2.24, 9.681, 12.081], [-5.563, 8.593, 12.124], [-0.074, 3.184, 12.161], [-3.474, 2.113, 12.198], [-4.209, 10.008, 13.552], [-2.061, 3.54, 13.525], [-1.012, 11.03, 13.66], [1.24, 4.535, 13.666], [-3.314, 7.368, 13.528], [-1.216, 0.88, 13.604], [-4.314, 4.591, 13.672], [-6.578, 6.362, 13.724], [-0.919, 5.752, 13.714], [-0.161, 8.514, 13.75], [-3.083, 12.282, 13.756], [2.156, 6.781, 13.795], [-5.451, 8.562, 15.068], [-0.191, 3.094, 15.048], [-2.376, 9.607, 15.079], [-3.348, 2.082, 15.076], [-4.65, 6.24, 15.438], [-8.082, 5.128, 15.48], [-1.642, 7.258, 15.455], [1.77, 8.439, 15.48], [0.872, 5.513, 16.02], [-2.446, 4.66, 15.766], [-4.603, 11.14, 15.828], [-5.654, 3.411, 16.004], [-6.712, 6.697, 16.82], [-1.389, 1.484, 17.001], [-3.555, 7.996, 17.023], [-0.273, 8.861, 16.826], [-5.759, 9.472, 17.315], [-0.529, 3.972, 17.315], [-2.692, 10.52, 17.327], [-3.593, 2.994, 17.311], [2.093, 7.505, 17.661], [-1.317, 6.345, 17.662], [-7.81, 4.214, 17.679], [-4.358, 5.339, 17.662], [0.949, 5.261, 19.03], [-2.234, 4.073, 19.201], [-4.452, 10.604, 19.163], [-5.535, 3.118, 19.041], [0.11, 7.76, 19.054], [-3.164, 6.844, 19.184], [3.321, 8.945, 19.182], [-6.348, 5.596, 19.067], [-5.407, 7.901, 19.136], [0.161, 2.494, 19.145], [-2.036, 9.039, 19.13], [1.09, 10.053, 19.099], [2.015, 7.436, 20.596], [-1.248, 6.399, 20.59], [-7.742, 4.198, 20.568], [-4.403, 5.321, 20.559], [-6.052, 9.368, 20.952], [-0.284, 4.116, 20.885], [-2.445, 10.598, 20.924], [-3.818, 2.906, 20.886], [-0.279, 8.958, 21.273], [-3.53, 7.912, 21.446], [-1.4, 1.357, 21.383], [-6.697, 6.745, 21.319], [0.686, 5.909, 22.549], [-2.345, 4.383, 22.22], [-4.524, 10.8, 22.172], [-5.72, 3.787, 22.459]]}}, {"contact_face": "(10-10)", "contact_strains_percent": [5.1, -5.2], "area_angstrom2": 112.8, "formula": "Ga55Pd80Sb48Si34", "electron_barrier_eV": 0.42, "hole_barrier_eV": 0.12, "interface_energy_J_per_m2": 0.62, "k_mesh": [4, 2, 1], "largest_force_eV_per_angstrom": 0.079, "relaxation_settled": true, "thickest_mixed_layer_angstrom": 1.3, "contact_atoms": 114, "contact_atoms_over_3.6_angstrom_from_the_semiconductors": 75, "structure_from_the_learned_potential": {"lattice_angstrom": [[4.336, 4.336, 0.0], [-13.008, 13.008, 0.0], [4.124, -5.159, 40.359]], "species": ["Pd", "Pd", "Pd", "Pd", "Pd", "Pd", "Pd", "Pd", "Pd", "Pd", "Si", "Si", "Si", "Si", "Pd", "Pd", "Pd", "Pd", "Ga", "Pd", "Pd", "Pd", "Pd", "Pd", "Ga", "Ga", "Ga", "Ga", "Ga", "Sb", "Sb", "Sb", "Sb", "Sb", "Sb", "Ga", "Ga", "Ga", "Ga", "Ga", "Ga", "Sb", "Sb", "Sb", "Sb", "Sb", "Sb", "Ga", "Ga", "Ga", "Ga", "Ga", "Ga", "Sb", "Sb", "Sb", "Sb", "Sb", "Sb", "Ga", "Ga", "Ga", "Ga", "Ga", "Ga", "Sb", "Sb", "Sb", "Sb", "Sb", "Sb", "Ga", "Ga", "Ga", "Ga", "Ga", "Ga", "Sb", "Sb", "Sb", "Sb", "Sb", "Sb", "Ga", "Ga", "Ga", "Ga", "Ga", "Ga", "Sb", "Sb", "Sb", "Sb", "Sb", "Sb", "Ga", "Ga", "Ga", "Ga", "Ga", "Ga", "Sb", "Sb", "Sb", "Sb", "Sb", "Sb", "Ga", "Ga", "Ga", "Ga", "Ga", "Ga", "Sb", "Sb", "Sb", "Sb", "Sb", "Sb", "Ga", "Ga", "Pd", "Ga", "Ga", "Ga", "Ga", "Ga", "Pd", "Pd", "Pd", "Pd", "Pd", "Pd", "Pd", "Pd", "Pd", "Si", "Pd", "Si", "Si", "Si", "Si", "Pd", "Pd", "Pd", "Pd", "Pd", "Pd", "Pd", "Pd", "Pd", "Pd", "Si", "Si", "Si", "Si", "Si", "Pd", "Pd", "Pd", "Pd", "Pd", "Pd", "Pd", "Pd", "Pd", "Pd", "Si", "Si", "Si", "Si", "Si", "Pd", "Pd", "Pd", "Pd", "Pd", "Si", "Si", "Si", "Si", "Si", "Pd", "Pd", "Pd", "Pd", "Pd", "Pd", "Pd", "Pd", "Pd", "Pd", "Pd", "Pd", "Pd", "Pd", "Pd", "Si", "Si", "Si", "Si", "Si", "Pd", "Pd", "Pd", "Pd", "Pd", "Pd", "Pd", "Pd", "Pd", "Pd", "Si", "Si", "Si", "Si", "Si"], "cartesian_positions_angstrom": [[-1.28, 4.604, -15.07], [-6.499, 9.761, -15.08], [-9.125, 12.451, -14.962], [-3.887, 7.179, -15.014], [1.391, 1.937, -14.89], [-3.888, 4.649, -13.921], [-6.405, 7.161, -13.958], [-1.185, 2.091, -13.889], [-9.042, 9.904, -13.885], [-11.583, 12.458, -13.602], [-2.129, 6.374, -13.623], [-4.712, 8.93, -13.588], [-7.241, 11.581, -13.556], [0.555, 3.793, -13.514], [-7.401, 14.015, -13.515], [-4.806, 11.38, -13.441], [0.361, 6.252, -13.368], [2.953, 3.802, -13.192], [-9.81, 14.305, -13.106], [-2.341, 8.758, -13.168], [-6.719, 9.444, -12.332], [-1.515, 4.389, -12.311], [1.117, 2.086, -11.886], [-8.758, 12.216, -11.855], [-10.668, 10.703, -11.616], [-2.931, 11.12, -11.62], [2.082, 6.392, -11.507], [-0.952, 6.583, -11.196], [-5.447, 11.037, -10.942], [-2.134, 8.78, -10.233], [2.13, 4.048, -10.222], [-10.973, 13.106, -10.214], [-6.6, 13.097, -9.832], [-6.52, 8.676, -9.802], [-2.101, 4.294, -9.775], [4.252, 4.237, -8.555], [-4.214, 8.628, -8.496], [-0.07, 8.74, -8.476], [-8.897, 13.058, -8.475], [0.139, 4.277, -8.404], [-4.394, 13.092, -8.309], [-8.693, 10.933, -6.868], [-8.685, 15.179, -6.899], [-4.326, 6.522, -6.887], [-4.324, 10.823, -6.92], [0.007, 2.082, -6.928], [0.006, 6.518, -6.938], [-2.168, 10.84, -5.366], [-6.504, 10.84, -5.366], [-2.168, 2.168, -5.366], [-2.168, 6.504, -5.366], [-10.84, 10.84, -5.366], [2.168, 2.168, -5.366], [-6.504, 8.672, -3.833], [-6.504, 13.008, -3.833], [-2.168, 4.336, -3.833], [-2.168, 8.672, -3.833], [-10.84, 13.008, -3.833], [2.168, 4.336, -3.833], [-4.336, 4.336, -2.3], [-4.336, 8.672, -2.3], [0.0, 0.0, -2.3], [0.0, 4.336, -2.3], [-8.672, 8.672, -2.3], [-8.672, 13.008, -2.3], [-4.336, 6.504, -0.766], [-4.336, 10.84, -0.766], [0.0, 2.168, -0.766], [0.0, 6.504, -0.766], [-8.672, 10.84, -0.766], [-8.672, 15.176, -0.766], [-2.168, 2.168, 0.766], [-2.168, 6.504, 0.766], [-10.84, 10.84, 0.766], [2.168, 2.168, 0.766], [-6.504, 6.504, 0.766], [-6.504, 10.84, 0.766], [-2.168, 4.336, 2.3], [-2.168, 8.672, 2.3], [-10.84, 13.008, 2.3], [2.168, 4.336, 2.3], [-6.504, 8.672, 2.3], [-6.504, 13.008, 2.3], [0.0, 0.0, 3.833], [0.0, 4.336, 3.833], [-8.672, 8.672, 3.833], [-8.672, 13.008, 3.833], [-4.336, 4.336, 3.833], [-4.336, 8.672, 3.833], [0.0, 2.168, 5.366], [0.0, 6.504, 5.366], [-8.672, 10.84, 5.366], [-8.672, 15.176, 5.366], [-4.336, 6.504, 5.366], [-4.336, 10.84, 5.366], [-10.854, 10.783, 6.89], [2.175, 2.122, 6.885], [-6.514, 6.51, 6.93], [-6.504, 10.856, 6.931], [-2.173, 2.221, 6.872], [-2.149, 6.52, 6.911], [2.193, 4.353, 8.302], [-10.868, 12.931, 8.417], [-2.122, 4.36, 8.465], [-6.527, 8.692, 8.481], [-2.148, 8.668, 8.493], [-6.556, 13.014, 8.529], [4.281, 4.318, 9.916], [0.109, 4.256, 9.927], [-4.286, 4.444, 10.02], [-4.343, 8.585, 10.015], [-8.699, 8.809, 10.053], [-8.774, 12.947, 10.072], [0.605, 6.46, 11.297], [-4.477, 10.857, 11.372], [-9.463, 15.209, 11.374], [0.567, 2.096, 11.519], [-4.158, 6.505, 11.729], [-9.05, 10.865, 11.82], [-1.671, 6.435, 12.738], [-6.578, 11.494, 12.81], [-0.138, 4.323, 13.156], [1.954, 5.705, 13.538], [-6.5, 13.83, 13.668], [-3.226, 10.777, 13.646], [-1.255, 8.673, 13.791], [-8.725, 16.201, 13.716], [0.095, 1.575, 14.062], [-7.798, 9.75, 14.18], [-10.362, 12.146, 14.179], [-5.094, 6.929, 14.204], [-2.801, 4.592, 14.213], [1.967, 3.689, 15.248], [-0.668, 6.327, 15.323], [-5.874, 11.512, 15.371], [-8.455, 14.093, 15.382], [-5.745, 9.076, 15.366], [-3.324, 8.932, 15.432], [-0.547, 3.839, 15.426], [-10.87, 14.24, 15.441], [-8.319, 11.66, 15.573], [-3.126, 6.484, 15.647], [-3.136, 11.716, 15.896], [2.096, 6.484, 15.883], [-5.71, 14.247, 16.031], [-8.296, 16.843, 16.019], [-0.554, 9.067, 16.145], [0.303, 2.067, 16.954], [-4.982, 7.339, 17.077], [-7.486, 9.845, 17.081], [-10.106, 12.473, 17.066], [-2.287, 4.64, 17.062], [-7.464, 15.098, 17.48], [2.922, 4.713, 17.388], [0.347, 7.26, 17.423], [-2.329, 9.98, 17.488], [-4.856, 12.509, 17.472], [-10.008, 15.186, 17.72], [0.433, 4.772, 17.668], [-2.245, 7.372, 17.792], [-4.798, 10.041, 17.773], [-7.393, 12.569, 17.78], [-12.159, 13.047, 18.978], [-1.74, 2.602, 18.955], [-4.334, 5.281, 19.03], [-6.983, 7.834, 19.048], [-9.536, 10.433, 19.024], [-9.613, 12.985, 19.306], [0.787, 2.572, 19.23], [-1.794, 5.169, 19.3], [-4.436, 7.802, 19.33], [-7.01, 10.379, 19.338], [-7.979, 14.596, 19.738], [2.412, 4.186, 19.686], [-0.174, 6.803, 19.697], [-2.794, 9.412, 19.754], [-5.396, 12.016, 19.768], [-8.717, 16.482, 21.18], [1.694, 6.064, 21.175], [-0.918, 8.683, 21.205], [-3.534, 11.285, 21.253], [-6.102, 13.871, 21.252], [-10.614, 11.963, 21.189], [-0.209, 1.577, 21.146], [-2.812, 4.159, 21.181], [-5.429, 6.791, 21.236], [-8.01, 9.386, 21.254], [-10.427, 14.749, 21.188], [-0.031, 4.358, 21.184], [-2.631, 6.952, 21.189], [-5.242, 9.569, 21.228], [-7.83, 12.164, 21.251], [-7.974, 14.621, 22.706], [2.428, 4.192, 22.654], [-0.178, 6.808, 22.668], [-2.8, 9.398, 22.707], [-5.391, 12.01, 22.765], [-9.582, 12.963, 23.066], [0.781, 2.582, 23.056], [-1.829, 5.197, 23.058], [-4.455, 7.805, 23.153], [-7.009, 10.365, 23.191], [-12.137, 13.085, 23.344], [-1.73, 2.617, 23.369], [-4.378, 5.254, 23.396], [-6.984, 7.827, 23.442], [-9.525, 10.427, 23.446], [-10.046, 15.176, 24.628], [0.373, 4.726, 24.593], [-2.242, 7.341, 24.605], [-4.833, 10.001, 24.658], [-7.405, 12.557, 24.698], [-7.5, 15.107, 24.983], [2.882, 4.629, 24.966], [0.261, 7.321, 24.956], [-2.334, 10.009, 24.975], [-4.829, 12.435, 25.124]]}, "structure_relaxed_in_r2scan": {"lattice_angstrom": [[4.336, 4.336, 0.0], [-13.008, 13.008, 0.0], [4.101, -5.147, 40.33]], "species": ["Pd", "Pd", "Pd", "Pd", "Pd", "Pd", "Pd", "Pd", "Pd", "Pd", "Si", "Si", "Si", "Si", "Pd", "Pd", "Pd", "Pd", "Ga", "Pd", "Pd", "Pd", "Pd", "Pd", "Ga", "Ga", "Ga", "Ga", "Ga", "Sb", "Sb", "Sb", "Sb", "Sb", "Sb", "Ga", "Ga", "Ga", "Ga", "Ga", "Ga", "Sb", "Sb", "Sb", "Sb", "Sb", "Sb", "Ga", "Ga", "Ga", "Ga", "Ga", "Ga", "Sb", "Sb", "Sb", "Sb", "Sb", "Sb", "Ga", "Ga", "Ga", "Ga", "Ga", "Ga", "Sb", "Sb", "Sb", "Sb", "Sb", "Sb", "Ga", "Ga", "Ga", "Ga", "Ga", "Ga", "Sb", "Sb", "Sb", "Sb", "Sb", "Sb", "Ga", "Ga", "Ga", "Ga", "Ga", "Ga", "Sb", "Sb", "Sb", "Sb", "Sb", "Sb", "Ga", "Ga", "Ga", "Ga", "Ga", "Ga", "Sb", "Sb", "Sb", "Sb", "Sb", "Sb", "Ga", "Ga", "Ga", "Ga", "Ga", "Ga", "Sb", "Sb", "Sb", "Sb", "Sb", "Sb", "Ga", "Ga", "Pd", "Ga", "Ga", "Ga", "Ga", "Ga", "Pd", "Pd", "Pd", "Pd", "Pd", "Pd", "Pd", "Pd", "Pd", "Si", "Pd", "Si", "Si", "Si", "Si", "Pd", "Pd", "Pd", "Pd", "Pd", "Pd", "Pd", "Pd", "Pd", "Pd", "Si", "Si", "Si", "Si", "Si", "Pd", "Pd", "Pd", "Pd", "Pd", "Pd", "Pd", "Pd", "Pd", "Pd", "Si", "Si", "Si", "Si", "Si", "Pd", "Pd", "Pd", "Pd", "Pd", "Si", "Si", "Si", "Si", "Si", "Pd", "Pd", "Pd", "Pd", "Pd", "Pd", "Pd", "Pd", "Pd", "Pd", "Pd", "Pd", "Pd", "Pd", "Pd", "Si", "Si", "Si", "Si", "Si", "Pd", "Pd", "Pd", "Pd", "Pd", "Pd", "Pd", "Pd", "Pd", "Pd", "Si", "Si", "Si", "Si", "Si"], "cartesian_positions_angstrom": [[-1.27, 4.581, -15.063], [-6.486, 9.759, -15.07], [-9.08, 12.431, -14.94], [-3.884, 7.153, -14.987], [1.385, 1.919, -14.863], [-3.876, 4.612, -13.917], [-6.42, 7.152, -13.985], [-1.188, 2.077, -13.857], [-9.009, 9.868, -13.877], [-11.571, 12.435, -13.597], [-2.138, 6.33, -13.621], [-4.715, 8.896, -13.588], [-7.236, 11.529, -13.553], [0.549, 3.762, -13.491], [-7.354, 13.989, -13.479], [-4.809, 11.359, -13.394], [0.362, 6.229, -13.378], [2.965, 3.78, -13.234], [-9.788, 14.277, -13.132], [-2.339, 8.724, -13.171], [-6.69, 9.428, -12.308], [-1.5, 4.397, -12.274], [1.233, 2.113, -11.828], [-8.722, 12.208, -11.842], [-10.664, 10.762, -11.578], [-2.92, 11.147, -11.602], [1.994, 6.442, -11.47], [-0.95, 6.594, -11.209], [-5.446, 10.991, -10.884], [-2.154, 8.785, -10.244], [2.126, 4.087, -10.206], [-10.946, 13.133, -10.181], [-6.638, 13.102, -9.874], [-6.522, 8.646, -9.763], [-2.118, 4.298, -9.747], [4.247, 4.228, -8.567], [-4.207, 8.625, -8.482], [-0.089, 8.764, -8.475], [-8.892, 13.081, -8.451], [0.13, 4.281, -8.395], [-4.409, 13.098, -8.319], [-8.696, 10.938, -6.873], [-8.686, 15.197, -6.882], [-4.327, 6.524, -6.872], [-4.329, 10.821, -6.923], [0.011, 2.073, -6.932], [0.001, 6.526, -6.94], [-2.168, 10.84, -5.366], [-6.504, 10.84, -5.366], [-2.168, 2.168, -5.366], [-2.168, 6.504, -5.366], [-10.84, 10.84, -5.366], [2.168, 2.168, -5.366], [-6.504, 8.672, -3.833], [-6.504, 13.008, -3.833], [-2.168, 4.336, -3.833], [-2.168, 8.672, -3.833], [-10.84, 13.008, -3.833], [2.168, 4.336, -3.833], [-4.336, 4.336, -2.3], [-4.336, 8.672, -2.3], [0.0, 0.0, -2.3], [0.0, 4.336, -2.3], [-8.672, 8.672, -2.3], [-8.672, 13.008, -2.3], [-4.336, 6.504, -0.766], [-4.336, 10.84, -0.766], [0.0, 2.168, -0.766], [0.0, 6.504, -0.766], [-8.672, 10.84, -0.766], [-8.672, 15.176, -0.766], [-2.168, 2.168, 0.766], [-2.168, 6.504, 0.766], [-10.84, 10.84, 0.766], [2.168, 2.168, 0.766], [-6.504, 6.504, 0.766], [-6.504, 10.84, 0.766], [-2.168, 4.336, 2.3], [-2.168, 8.672, 2.3], [-10.84, 13.008, 2.3], [2.168, 4.336, 2.3], [-6.504, 8.672, 2.3], [-6.504, 13.008, 2.3], [0.0, 0.0, 3.833], [0.0, 4.336, 3.833], [-8.672, 8.672, 3.833], [-8.672, 13.008, 3.833], [-4.336, 4.336, 3.833], [-4.336, 8.672, 3.833], [0.0, 2.168, 5.366], [0.0, 6.504, 5.366], [-8.672, 10.84, 5.366], [-8.672, 15.176, 5.366], [-4.336, 6.504, 5.366], [-4.336, 10.84, 5.366], [-10.853, 10.778, 6.895], [2.182, 2.107, 6.879], [-6.516, 6.511, 6.936], [-6.505, 10.853, 6.939], [-2.176, 2.244, 6.867], [-2.152, 6.526, 6.912], [2.202, 4.356, 8.255], [-10.857, 12.928, 8.416], [-2.141, 4.37, 8.469], [-6.542, 8.689, 8.49], [-2.14, 8.667, 8.496], [-6.566, 13.01, 8.535], [4.276, 4.358, 9.883], [0.122, 4.272, 9.868], [-4.295, 4.44, 10.068], [-4.345, 8.583, 9.999], [-8.717, 8.81, 10.071], [-8.776, 12.969, 10.101], [0.668, 6.436, 11.286], [-4.496, 10.84, 11.37], [-9.477, 15.258, 11.338], [0.593, 2.143, 11.484], [-4.119, 6.522, 11.745], [-9.071, 10.871, 11.839], [-1.623, 6.434, 12.758], [-6.588, 11.5, 12.816], [-0.13, 4.343, 13.205], [2.015, 5.633, 13.539], [-6.586, 13.85, 13.653], [-3.215, 10.799, 13.63], [-1.266, 8.68, 13.804], [-8.736, 16.184, 13.707], [0.133, 1.597, 14.041], [-7.776, 9.741, 14.18], [-10.392, 12.13, 14.165], [-5.11, 6.929, 14.191], [-2.796, 4.594, 14.219], [1.959, 3.663, 15.269], [-0.696, 6.312, 15.329], [-5.867, 11.483, 15.37], [-8.492, 14.089, 15.378], [-5.765, 9.065, 15.378], [-3.361, 8.935, 15.413], [-0.56, 3.819, 15.45], [-10.89, 14.226, 15.431], [-8.333, 11.663, 15.536], [-3.144, 6.492, 15.624], [-3.145, 11.707, 15.919], [2.073, 6.476, 15.889], [-5.732, 14.23, 16.021], [-8.306, 16.827, 16.028], [-0.574, 9.038, 16.159], [0.287, 2.051, 16.954], [-4.985, 7.307, 17.073], [-7.512, 9.854, 17.066], [-10.111, 12.459, 17.061], [-2.311, 4.641, 17.058], [-7.476, 15.083, 17.468], [2.91, 4.701, 17.383], [0.342, 7.241, 17.416], [-2.356, 9.968, 17.476], [-4.874, 12.498, 17.455], [-10.016, 15.194, 17.704], [0.427, 4.766, 17.641], [-2.256, 7.368, 17.76], [-4.806, 10.026, 17.748], [-7.397, 12.564, 17.746], [-12.129, 13.068, 18.992], [-1.718, 2.639, 18.972], [-4.289, 5.334, 19.048], [-6.959, 7.866, 19.054], [-9.511, 10.461, 19.033], [-9.595, 12.98, 19.299], [0.798, 2.57, 19.224], [-1.788, 5.181, 19.302], [-4.435, 7.822, 19.324], [-7.013, 10.391, 19.326], [-7.972, 14.595, 19.726], [2.415, 4.198, 19.671], [-0.18, 6.82, 19.68], [-2.776, 9.411, 19.74], [-5.399, 12.022, 19.748], [-8.714, 16.491, 21.166], [1.697, 6.067, 21.166], [-0.917, 8.683, 21.209], [-3.532, 11.288, 21.231], [-6.104, 13.872, 21.246], [-10.619, 11.953, 21.184], [-0.212, 1.579, 21.146], [-2.828, 4.154, 21.177], [-5.431, 6.781, 21.235], [-8.017, 9.384, 21.246], [-10.415, 14.758, 21.162], [-0.031, 4.372, 21.158], [-2.623, 6.959, 21.216], [-5.235, 9.567, 21.181], [-7.832, 12.174, 21.263], [-7.984, 14.633, 22.708], [2.428, 4.2, 22.651], [-0.168, 6.798, 22.67], [-2.812, 9.41, 22.715], [-5.381, 12.0, 22.747], [-9.601, 12.988, 23.052], [0.796, 2.575, 23.06], [-1.813, 5.182, 23.04], [-4.452, 7.806, 23.145], [-6.994, 10.352, 23.187], [-12.122, 13.108, 23.31], [-1.71, 2.64, 23.347], [-4.368, 5.268, 23.389], [-6.955, 7.846, 23.432], [-9.504, 10.444, 23.426], [-10.078, 15.172, 24.636], [0.354, 4.693, 24.584], [-2.228, 7.356, 24.619], [-4.844, 10.006, 24.686], [-7.416, 12.536, 24.68], [-7.512, 15.084, 24.976], [2.878, 4.614, 24.953], [0.246, 7.301, 24.945], [-2.332, 10.011, 24.972], [-4.848, 12.449, 25.082]]}}], "notes_on_the_results": {"notes": ["the search could add or remove atoms at the chemical potentials given, as if from a reservoir, and the interface energy includes what that gained; had the two crystals been their only source, with pure elements left over, the same cells would give 1.14 J/m², or less if those elements reacted in turn", "the calculated gap is 0.2 to 0.4 eV narrower than the measured one"]}, "run_times": ["structure search with the learned potential PET-MAD, 3 runs (180 to 217 atoms): 1,274 to 1,332 s each on 16 vCPUs (AMD EPYC).", "r²SCAN relaxation in our DFT code, 2 runs (208 to 217 atoms): 293 to 356 s each on 60 vCPUs (AMD EPYC).", "r²SCAN single point in our DFT code (208 atoms): 1,197 s on 60 vCPUs (Intel Xeon).", "r²SCAN relaxation in our DFT code (180 atoms): 452 s on 16 vCPUs (AMD EPYC).", "r²SCAN single point in our DFT code, 2 runs (180 to 217 atoms): 320 to 352 s each on 60 vCPUs (AMD EPYC)."]}